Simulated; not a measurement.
{"formula": "Ba6In2N", "space_group": "Fm-3m", "property": "electric field gradients and quadrupole couplings", "method": {"name": "r²SCAN", "program": "dft", "known_error": "In our tests on 74 crystals, none a known magnet or with a U, 83 quadrupole couplings lay typically 10% from the measured ones, but small ones can be far off, and in four salts with nearly degenerate d orbitals Fe's Mössbauer splittings were mostly 1.6 to 3 times too large."}, "notes": ["The gradients are for atoms at rest. Vzz is the tensor's principal value of largest size. A coupling is the size of eQVzz/h, for the isotope's tabulated quadrupole moment Q (Stone, IAEA, INDC(NDS)-0833, 2021).", "Spin–orbit coupling is left out, which can move the gradients at and beside In. In our tests it moved some heavy elements' by next to nothing, and Bi's in Bi₂Se₃ by over half.", "The gradients are those of the magnetic state, whose order, uneven filling of the orbitals or slight distortion can give a site a gradient or an asymmetry that the structure's symmetry forbids. Where it makes a site's atoms differ, the largest is given. An NQR line leaves out the hyperfine field of that order, which would split it.", "The remaining notes are on the crystal's structure and ground state.", "r²SCAN can give a metal moments that are too large, or that the real one lacks, and can choose the wrong order."], "values": {"sites": {"Ba": {"Vzz_1e21_V_per_m2": -6.85, "asymmetry": 0.0, "Vzz_axis": "along ⟨100⟩ (towards a neighbouring N)", "isotope": "137Ba", "quadrupole_coupling_size_MHz": 39.1, "highest_NQR_line_MHz": 19.5}, "In": {"Vzz_1e21_V_per_m2": 0.0}, "N": {"Vzz_1e21_V_per_m2": 0.0}}}, "structure": {"cell": {"a": 11.319}, "sites": [["Ba", "24e", 0.2379, 0, 0], ["In", "8c", 0.25, 0.25, 0.25], ["N", "4a", 0, 0, 0]], "relaxed_in": "r²SCAN", "starting_structure": "a calculated one from the Alexandria database"}, "ground_state": {"method": "r²SCAN", "program": "dft", "energy_above_hull_meV_per_atom": 1, "magnetic_order": "ferromagnetic"}, "notes_on_the_results": {"notes": ["Among the atoms of Ba, Vzz lies along 3 different directions."]}, "run_times": {"this_property": ["r²SCAN single point with electric field gradients, 2 runs (9 atoms, spin-polarised): 24 s (8×8×8 k-mesh) and 32 s (10×10×10 k-mesh) on 16 vCPUs (AMD EPYC)."]}}